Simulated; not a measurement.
{"formula": "Zn11Ga17Al", "space_group": "Cm", "property": "electric field gradients and quadrupole couplings", "method": {"name": "r²SCAN", "program": "dft", "known_error": "In our tests on 74 crystals, 83 quadrupole couplings of various elements lay typically 10% from the measured ones, and within 25% four times in five, though small ones can be far off."}, "notes": ["The gradients are for atoms at rest. Vzz is the tensor's principal value of largest size. A coupling is the size of eQVzz/h, for the isotope's tabulated quadrupole moment Q (Stone, IAEA, INDC(NDS)-0833, 2021). A site's number counts its element's sites in the structure's order."], "caution": "Some of these results are doubtful; see the notes after them.", "values": {"sites": {"Zn1": {"Vzz_1e21_V_per_m2": -1.26, "asymmetry": 0.02, "isotope": "67Zn", "quadrupole_coupling_size_MHz": 3.7, "highest_NQR_line_MHz": 1.11}, "Zn2": {"Vzz_1e21_V_per_m2": 2.56, "asymmetry": 0.59, "isotope": "67Zn", "quadrupole_coupling_size_MHz": 7.56, "highest_NQR_line_MHz": 2.14}, "Zn3": {"Vzz_1e21_V_per_m2": -1.2, "asymmetry": 0.62, "isotope": "67Zn", "quadrupole_coupling_size_MHz": 3.55, "highest_NQR_line_MHz": 1.0}, "Zn4": {"Vzz_1e21_V_per_m2": 1.61, "asymmetry": 0.48, "isotope": "67Zn", "quadrupole_coupling_size_MHz": 4.75, "highest_NQR_line_MHz": 1.37}, "Zn5": {"Vzz_1e21_V_per_m2": -1.33, "asymmetry": 0.8, "isotope": "67Zn", "quadrupole_coupling_size_MHz": 3.92, "highest_NQR_line_MHz": 1.07}, "Zn6": {"Vzz_1e21_V_per_m2": -1.88, "asymmetry": 0.89, "isotope": "67Zn", "quadrupole_coupling_size_MHz": 5.56, "highest_NQR_line_MHz": 1.5}, "Ga1": {"Vzz_1e21_V_per_m2": -5.57, "asymmetry": 0.54, "isotope": "69Ga", "quadrupole_coupling_size_MHz": 23.0, "highest_NQR_line_MHz": 12.0}, "Ga2": {"Vzz_1e21_V_per_m2": -3.83, "asymmetry": 0.37, "isotope": "69Ga", "quadrupole_coupling_size_MHz": 15.8, "highest_NQR_line_MHz": 8.09}, "Ga3": {"Vzz_1e21_V_per_m2": -3.7, "asymmetry": 0.45, "isotope": "69Ga", "quadrupole_coupling_size_MHz": 15.3, "highest_NQR_line_MHz": 7.91}, "Ga4": {"Vzz_1e21_V_per_m2": -4.75, "asymmetry": 0.18, "isotope": "69Ga", "quadrupole_coupling_size_MHz": 19.6, "highest_NQR_line_MHz": 9.87}, "Ga5": {"Vzz_1e21_V_per_m2": 4.25, "asymmetry": 0.42, "isotope": "69Ga", "quadrupole_coupling_size_MHz": 17.6, "highest_NQR_line_MHz": 9.04}, "Ga6": {"Vzz_1e21_V_per_m2": 2.28, "asymmetry": 0.7, "isotope": "69Ga", "quadrupole_coupling_size_MHz": 9.44, "highest_NQR_line_MHz": 5.09}, "Ga7": {"Vzz_1e21_V_per_m2": -2.69, "asymmetry": 0.81, "isotope": "69Ga", "quadrupole_coupling_size_MHz": 11.1, "highest_NQR_line_MHz": 6.12}, "Ga8": {"Vzz_1e21_V_per_m2": -3.35, "asymmetry": 0.53, "isotope": "69Ga", "quadrupole_coupling_size_MHz": 13.8, "highest_NQR_line_MHz": 7.23}, "Ga9": {"Vzz_1e21_V_per_m2": -4.51, "asymmetry": 0.32, "isotope": "69Ga", "quadrupole_coupling_size_MHz": 18.6, "highest_NQR_line_MHz": 9.48}, "Ga10": {"Vzz_1e21_V_per_m2": 2.42, "asymmetry": 0.55, "isotope": "69Ga", "quadrupole_coupling_size_MHz": 10.0, "highest_NQR_line_MHz": 5.26}, "Ga11": {"Vzz_1e21_V_per_m2": 2.88, "asymmetry": 0.57, "isotope": "69Ga", "quadrupole_coupling_size_MHz": 11.9, "highest_NQR_line_MHz": 6.27}, "Al": {"Vzz_1e21_V_per_m2": -0.46, "asymmetry": 0.46, "Vzz_axis": "along a (towards a neighbouring Ga)", "isotope": "27Al", "quadrupole_coupling_size_MHz": 1.62, "highest_NQR_line_MHz": 0.468}}}, "structure": {"cell": {"a": 9.893, "b": 14.108, "c": 8.614, "beta": 126.13}, "sites": [["Zn", "2a", 0, 0, 0], ["Zn", "4b", 0.0133, 0.3987, 0.3679], ["Zn", "4b", 0.1001, 0.3088, 0.9843], ["Zn", "4b", 0.3162, 0.0974, 0.7966], ["Zn", "4b", 0.3934, 0.4032, 0.1831], ["Zn", "4b", 0.4173, 0.191, 0.6007], ["Ga", "2a", 0.0253, 0, 0.5308], ["Ga", "2a", 0.213, 0, 0.4074], ["Ga", "2a", 0.2948, 0, 0.056], ["Ga", "2a", 0.5348, 0, 0.6356], ["Ga", "2a", 0.6077, 0, -0.0265], ["Ga", "4b", 0.0496, 0.1429, 0.8021], ["Ga", "4b", 0.1008, 0.2091, 0.4951], ["Ga", "4b", 0.1845, 0.1602, 0.2119], ["Ga", "4b", 0.2767, 0.3478, 0.3848], ["Ga", "4b", 0.2567, 0.3542, 0.7953], ["Ga", "4b", 0.3935, 0.2178, 0.0831], ["Al", "2a", 0.8002, 0, 0.602]], "relaxed_in": "r²SCAN", "starting_structure": "a calculated one from the Alexandria database"}, "ground_state": {"method": "r²SCAN", "program": "dft", "energy_above_hull_meV_per_atom": 100, "magnetic_order": "none"}, "notes_on_the_results": {"notes": ["At Al, a coarser mesh of k-points changes the gradient by 18%.", "By Löwdin's projections, Al's p orbital along the axis of Vzz holds 0.72 electrons, and the two across it 0.75 each on average. These counts move charge from anions to cations, so they compare only between sites with like neighbours, and to about 0.03 electron. In our tests an imbalance of under 0.2 electron followed the gradient poorly.", "At Zn1, Zn2, Zn3, Zn4, Zn5, Zn6, Ga1, Ga2, Ga3, Ga4, Ga5, Ga6, Ga7, Ga8, Ga9, Ga10 and Ga11, a coarser mesh of k-points may change the gradient by up to a quarter, or by 0.04 × 10²¹ V/m² where it is small.", "Where the asymmetry is near 1, Vzz's sign and axis say little.", "The remaining notes are on the crystal's structure and ground state.", "The crystal's relaxation moved far from the starting structure."]}, "run_times": {"this_property": ["r²SCAN single point with electric field gradients, 2 runs (29 atoms): 58 s (105 k-points) and 2.1 min (6×6×6 k-mesh) on 16 vCPUs (Intel Xeon).", "r²SCAN single point (29 atoms, 192 k-points): 5.0 min on 16 vCPUs (Intel Xeon).", "Together these used 2.2 vCPU-hours."]}}